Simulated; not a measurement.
{"formula": "NaAlSiO4", "space_group": "P2_13", "property": "relaxed structure and formation energy", "method": {"name": "r²SCAN", "program": "dft", "known_error": "On oxides and halides in our tests, it missed measured formation enthalpies by 0.07 eV per atom and volumes by 1% on average. Its competing phases and elements may have used one too. Put on one zero, their energies agreed within 0.13 meV per atom in nine of ten, but about one magnetic run in fifty ended in another state."}, "notes": ["A learned potential took the relaxation's first steps, and DFT finished it. No distortion of lower symmetry was looked for, except any that an order of spins or orbitals brings, so the crystal may be unstable against one.", "The hull is built from a list of measured and predicted phases of these elements, in the same method. Most of those were relaxed by a learned potential and then loosely by DFT, which in a few left the potential's cell as it was.", "A label such as O1 counts that element's sites, in the structure's order.", "The formation energy is relative to bcc Na, fcc Al, diamond Si and O₂ molecules.", "A real form can lie above another if it is made at high pressure or temperature. DFT can also misrank two forms, as r²SCAN puts rutile above anatase, and hcp Co above bcc.", "The gap in r²SCAN is typically 20 to 30% too narrow, by our tests."], "structure": {"cell": {"a": 7.335}, "sites": [["Na", "4a", 0.2732, 0.2732, 0.2732], ["Al", "4a", 0.7843, 0.7843, 0.7843], ["Si", "4a", 0.5226, 0.5226, 0.5226], ["O", "4a", 0.6486, 0.6486, 0.6486], ["O", "12b", 0.0277, 0.372, 0.8343]], "relaxed_in": "r²SCAN", "before_relaxation": {"source": "a calculated one from the Materials Project", "space_group": "P2_13", "cell": {"a": 7.313}, "sites": [["Na", "4a", 0.2726, 0.2726, 0.2726], ["Al", "4a", 0.7847, 0.7847, 0.7847], ["Si", "4a", 0.5228, 0.5228, 0.5228], ["O", "4a", 0.649, 0.649, 0.649], ["O", "12b", 0.0269, 0.3717, 0.834]]}}, "values": {"formation_energy_eV_per_atom": -2.958, "energy_above_hull_meV_per_atom": 18, "cohesive_energy_eV_per_atom": 5.91, "band_gap_eV": 5.18, "gap_is_direct": false, "least_direct_gap_eV": 5.22, "density_g_per_cm3": 2.39, "volume_Å3_per_atom": 14.1, "magnetic_order": "none", "dimensions_of_bonding": 3, "is_polar": false, "nearest_neighbours_Å": {"Si–O": 1.6, "Al–O": 1.72, "Na–O": 2.29}, "neighbours": {"Na": "6 O (3 at 2.29 and 3 at 3.02 Å) [3 more O at 3.28 Å]", "Al": "4 O (1 at 1.72 and 3 at 1.75 Å) [AlO₄ tetrahedron]", "Si": "4 O (1 at 1.60 and 3 at 1.63 Å) [SiO₄ tetrahedron]", "O1": "1 Si at 1.60 Å and 1 Al at 1.72 Å (Si–O–Al 180°)", "O2": "1 Si at 1.63 Å, 1 Al at 1.75 Å (Si–O–Al 141°) and 2 Na at 2.29 and 3.02 Å"}, "shortest_distances_of_other_pairs_Å": {"Na–Si": 3.17, "Al–Si": 3.18, "Na–Al": 3.27}, "lowest_mixture_of_other_formulas": [{"formula": "NaAlSi2O6", "space_group": "C2/c", "share_of_atoms": 0.714, "formation_energy_eV_per_atom": -3.007, "structure_is_from": "the Materials Project"}, {"formula": "NaAlO2", "space_group": "Pna2_1", "share_of_atoms": 0.286, "formation_energy_eV_per_atom": -2.814, "structure_is_from": "the Materials Project"}], "energy_above_that_mixture_meV_per_atom": -6}, "measured": ["Measured on NaAlSiO4 (carnegieite, triclinic): density 2.57 g/cm³.", "Measured on NaAlSiO4 (nepheline, hexagonal, P63): density 2.619 g/cm³.", "Measured on NaAlSiO4 (lo-carnegieite): density 2.513 g/cm³ (294 K).", "Measured on NaAlSiO4 (phase not stated): formation enthalpy -2092.8 kJ/mol (298 K).", "Measured on NaAlSiO4 (nepheline, P63): formation enthalpy -504 kcal/mol (298 K).", "Measured on NaAlSiO4 (nepheline, P63): formation enthalpy -2094.7 kJ/mol (298 K).", "Measured: volume 14.30 Å³/atom (diffraction)."], "notes_on_the_results": {"notes": ["Through its 6 O, Na shares a face with 1 Si, edges with 3 Al, and corners with 6 Na (Na–O–Na 138°) and 3 Si. Through its 4 O, Al shares edges with 3 Na, and corners with 4 Si. Through its 4 O, Si shares a face with 1 Na, and corners with 3 Na and 4 Al.", "The crystal lies 18 meV per atom above another structure of this formula, a measured one (COD 2100988) in space group Pca2_1. That structure has a formation energy of −2.976 eV per atom and 13.2 Å³ per atom, and is listed with 56 atoms in its primitive cell. On its own mesh of k-points, that structure's gap is 5.4 eV in r²SCAN.", "The relaxed crystal is itself among the listed phases, one from the Materials Project, and the Materials Project or the COD lists a sample in its space group.", "No moments survive from a start with parallel spins.", "The band gap is indirect, from a point near k = (0.46, 0.46, 0.46) to Γ. The least direct gap lies at Γ. Here k is in the reciprocal axes of the conventional cell."]}, "run_times": {"relaxation_and_ground_state": ["The learned potential PET-MAD, first guess at the structure, which DFT may not use (28 atoms): 12 s on 4 vCPUs (AMD EPYC).", "r²SCAN single point, 2 runs (28 atoms): 19 s (3×3×3 k-mesh, spin-polarised) and 22 s (5×5×5 k-mesh) on 4 vCPUs (AMD EPYC).", "r²SCAN relaxation (28 atoms, 3×3×3 k-mesh, 5 steps): 17 s on 4 vCPUs (AMD EPYC).", "r²SCAN single point with band energies, 2 runs (28 atoms, 3×3×3 k-mesh): 14 s (bands at 4 k-points) and 25 s (bands at 16 k-points) on 4 vCPUs (AMD EPYC).", "Together these used 7.3 vCPU-minutes."]}}